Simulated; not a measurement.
{"material": "amorphous Ta₀.₉Sr₀.₁O₂.₃₅ on GaN", "family": "amorphous insulators on GaN and silicon carbide", "design": {"channel": "GaN", "host": "Ta", "guest": "Sr", "share": 0.1, "nitrogen": 0}, "what": "one cell of amorphous Ta₀.₉Sr₀.₁O₂.₃₅", "formula": "Sr3Ta26O68", "method": "Quenched from the melt with the learned potential PET-MAD, which also gave the vibrations, and relaxed with its cell in r²SCAN (our DFT code). The gap with vibrations is from one snapshot, so its difference from the gap at rest is noisy. A gap is at Γ. It passes over one filled level for every 20 anions, and up to as many empty ones that are spread over fewer than ten atoms. The optical permittivity is from r²SCAN in VASP.", "check_against_measurements": {"summary": "Barriers for holes were compared with 18 photoemission values from three groups, mostly of simple oxides on GaN. A change of insulator within one group's values was 0.63 eV off, against 1.03 eV for predicting no change, but among the metal oxides alone it was hardly better than predicting no change. Barriers for electrons failed the same check (1.6 eV off, no better than no change), and oxynitrides, the interface's own dipole and the other properties are unchecked.", "properties": {"barrier for holes": {"bar": "missed, with an error in a change of 0.63 eV, where 0.5 was allowed and predicting no change gives 1.03", "least_change_taken_as_resolved": "0.65 eV"}}, "failed": {"barrier for electrons": "an error in a change of 1.63 eV, against a bar of 0.50 and 1.60 for predicting no change"}}, "known_limit": "Against 12 measured cases on GaN and SiC, ten of this method's conduction edges were within about 0.8 eV, as often high as low. MgO's was about 3 eV too low, and that of an oxide of Al and Ti 1.5 eV too high. So a change in the barrier for electrons between insulators was no better than predicting none.", "caveats": ["By our own rule, a cell is partly crystallised if its cations' strongest Bragg peak is over half a perfect crystal's. Glassy ones have 0.15 to 0.4 of it, and some lie between.", "The hybrid's gaps of these glasses can miss those of real films by about 2 eV either way. Silica's is 9.9 eV against a measured 8.9 (Afanas'ev and Stesmans, 2000), and MgO's barriers on GaN are 2.3 eV for holes and 0.1 for electrons, against a measured 1.2 and 2.8 (Supardan and colleagues, 2019)."], "quench_ps": 13.8, "partly_crystallised": false, "density_g_cm3": 6.7, "optical_permittivity_zz": 3.803, "gap_ev": {"r2scan": 4.113, "hse06": 5.199, "dielectric_dependent_pbe0": 6.091, "dielectric_dependent_pbe0_with_vibrations": 5.779}, "cations": {"Sr": {"anions_around": 6.667, "median_bond_angstrom": 2.558}, "Ta": {"anions_around": 5.462, "median_bond_angstrom": 1.945}}, "largest_force_left_ev_angstrom": 0.051, "structure_from_learned_potential": {"lattice_angstrom": [[11.29, 0.0, 0.0], [0.0, 11.29, 0.0], [0.0, 0.0, 11.29]], "sites_fractional": [["Ta", 0.3291, 0.004, 0.1795], ["O", 0.9418, 0.5279, 0.1129], ["Ta", 0.7805, 0.7874, 0.8362], ["O", 0.888, 0.0044, 0.9967], ["O", 0.6445, 0.3675, 0.223], ["O", 0.4401, 0.9078, 0.2565], ["Ta", 0.2716, 0.1217, 0.6083], ["Ta", 0.2118, 0.1258, 0.9274], ["Ta", 0.4905, 0.9147, 0.8999], ["Ta", 0.5989, 0.9807, 0.2213], ["Ta", 0.619, 0.6821, 0.6055], ["Ta", 0.5389, 0.9917, 0.5583], ["Ta", 0.2361, 0.4473, 0.6174], ["O", 0.689, 0.1216, 0.1867], ["O", 0.4632, 0.9414, 0.7454], ["O", 0.3572, 0.5235, 0.1533], ["O", 0.9841, 0.6458, 0.6454], ["O", 0.0031, 0.274, 0.1591], ["Sr", 0.8396, 0.76, 0.3756], ["O", 0.0504, 0.1716, 0.9011], ["O", 0.7049, 0.6154, 0.2328], ["O", 0.4409, 0.3173, 0.0819], ["O", 0.9561, 0.7865, 0.1369], ["O", 0.2793, 0.275, 0.9208], ["O", 0.7638, 0.9088, 0.238], ["O", 0.9562, 0.7541, 0.8501], ["Ta", 0.1194, 0.1812, 0.2489], ["O", 0.7923, 0.7101, 0.9908], ["O", 0.3894, 0.902, 0.5252], ["Ta", 0.9782, 0.4953, 0.7158], ["O", 0.1312, 0.4482, 0.76], ["O", 0.1236, 0.6958, 0.0033], ["O", 0.582, 0.0617, 0.9129], ["O", 0.0118, 0.0343, 0.2203], ["O", 0.9762, 0.1265, 0.6811], ["Ta", 0.5199, 0.454, 0.8035], ["O", 0.2277, 0.8752, 0.1342], ["O", 0.3267, 0.6934, 0.3743], ["O", 0.594, 0.002, 0.4026], ["O", 0.8268, 0.1691, 0.8364], ["Ta", 0.6489, 0.5011, 0.3307], ["O", 0.4774, 0.1055, 0.1637], ["O", 0.9357, 0.524, 0.88], ["O", 0.0426, 0.4299, 0.5563], ["Ta", 0.2204, 0.8285, 0.9702], ["O", 0.9159, 0.9435, 0.4681], ["O", 0.2093, 0.1293, 0.0997], ["Sr", 0.5705, 0.6663, 0.0586], ["O", 0.2161, 0.2712, 0.6036], ["O", 0.3795, 0.5034, 0.9053], ["O", 0.5816, 0.8971, 0.0774], ["O", 0.2839, 0.4446, 0.4515], ["O", 0.0183, 0.9218, 0.712], ["O", 0.2535, 0.0761, 0.3062], ["O", 0.1573, 0.816, 0.5477], ["O", 0.4871, 0.5159, 0.349], ["O", 0.9525, 0.4211, 0.34], ["Ta", 0.9566, 0.6561, 0.0026], ["O", 0.6114, 0.7948, 0.8656], ["O", 0.6413, 0.0892, 0.6636], ["O", 0.8606, 0.2042, 0.4946], ["O", 0.3431, 0.0004, 0.9779], ["Ta", 0.9026, 0.942, 0.1445], ["O", 0.4282, 0.1276, 0.5569], ["Ta", 0.6638, 0.1608, 0.8112], ["Ta", 0.0861, 0.7758, 0.6927], ["O", 0.5718, 0.2971, 0.7822], ["O", 0.7643, 0.6949, 0.702], ["Ta", 0.5892, 0.2469, 0.1211], ["O", 0.6726, 0.6439, 0.4578], ["O", 0.1968, 0.3334, 0.2566], ["Ta", 0.3124, 0.5354, 0.3168], ["O", 0.0533, 0.1867, 0.3999], ["Ta", 0.3126, 0.4147, 0.0235], ["O", 0.6773, 0.2645, 0.9869], ["Ta", 0.3154, 0.7524, 0.5281], ["O", 0.2295, 0.6192, 0.6106], ["O", 0.5986, 0.5314, 0.6815], ["Ta", 0.9849, 0.0785, 0.5187], ["O", 0.2096, 0.7791, 0.7979], ["O", 0.6289, 0.8507, 0.5898], ["O", 0.451, 0.6917, 0.6067], ["O", 0.8081, 0.9443, 0.7966], ["O", 0.7459, 0.4272, 0.4489], ["O", 0.3784, 0.432, 0.6901], ["Ta", 0.9574, 0.0401, 0.8268], ["O", 0.2598, 0.0829, 0.7673], ["O", 0.1485, 0.5639, 0.2762], ["O", 0.1498, 0.4399, 0.052], ["Ta", 0.058, 0.4389, 0.207], ["Ta", 0.8948, 0.3634, 0.4911], ["Sr", 0.8928, 0.3229, 0.9788], ["O", 0.1525, 0.0385, 0.5328], ["O", 0.8521, 0.4009, 0.6618], ["O", 0.6111, 0.5101, 0.9228], ["O", 0.1146, 0.9607, 0.9232], ["O", 0.3847, 0.7832, 0.9574]]}, "structure_after_r2scan": {"lattice_angstrom": [[11.362, -0.478, 0.066], [-0.478, 11.624, -0.393], [0.066, -0.393, 11.396]], "sites_fractional": [["Ta", 0.3319, 0.0223, 0.2046], ["O", 0.9496, 0.54, 0.1136], ["Ta", 0.7856, 0.7997, 0.8574], ["O", 0.8603, 0.9546, 0.968], ["O", 0.6381, 0.3885, 0.2096], ["O", 0.4397, 0.9524, 0.2935], ["Ta", 0.2677, 0.108, 0.6086], ["Ta", 0.2116, 0.0905, 0.9302], ["Ta", 0.4923, 0.9162, 0.9068], ["Ta", 0.5972, 0.0066, 0.231], ["Ta", 0.6167, 0.6718, 0.6223], ["Ta", 0.5465, 0.9729, 0.567], ["Ta", 0.2262, 0.4317, 0.6174], ["O", 0.6856, 0.1487, 0.196], ["O", 0.4754, 0.9234, 0.751], ["O", 0.3755, 0.5148, 0.1583], ["O", 0.9906, 0.6558, 0.6542], ["O", 0.0271, 0.2852, 0.1396], ["Sr", 0.7543, 0.8214, 0.3945], ["O", 0.0473, 0.1191, 0.8955], ["O", 0.667, 0.6364, 0.2435], ["O", 0.4424, 0.3022, 0.0708], ["O", 0.9548, 0.7994, 0.1284], ["O", 0.2364, 0.2576, 0.9421], ["O", 0.7596, 0.9339, 0.2167], ["O", 0.958, 0.7615, 0.8592], ["Ta", 0.1269, 0.1937, 0.2278], ["O", 0.7902, 0.7017, 0.9935], ["O", 0.4128, 0.8659, 0.5249], ["Ta", 0.9731, 0.5053, 0.7028], ["O", 0.1052, 0.4224, 0.7488], ["O", 0.12, 0.6947, 0.0121], ["O", 0.5816, 0.07, 0.9194], ["O", 0.009, 0.0594, 0.1842], ["O", 0.959, 0.1256, 0.6566], ["Ta", 0.5138, 0.4486, 0.7899], ["O", 0.2487, 0.8789, 0.1527], ["O", 0.3349, 0.6518, 0.4029], ["O", 0.6213, 0.9888, 0.4159], ["O", 0.8239, 0.1753, 0.8353], ["Ta", 0.6379, 0.5129, 0.3329], ["O", 0.4776, 0.1181, 0.17], ["O", 0.9432, 0.5321, 0.8719], ["O", 0.0372, 0.4379, 0.5468], ["Ta", 0.2297, 0.822, 0.9915], ["O", 0.9111, 0.9712, 0.4307], ["O", 0.2279, 0.1208, 0.1046], ["Sr", 0.5588, 0.6724, 0.0591], ["O", 0.2277, 0.2556, 0.6133], ["O", 0.3803, 0.4648, 0.9104], ["O", 0.5606, 0.9145, 0.0963], ["O", 0.2631, 0.4193, 0.4534], ["O", 0.0353, 0.9376, 0.729], ["O", 0.2487, 0.1032, 0.3155], ["O", 0.1811, 0.8069, 0.5793], ["O", 0.4788, 0.4847, 0.3653], ["O", 0.9621, 0.4134, 0.3246], ["Ta", 0.9507, 0.6579, 1.0], ["O", 0.6243, 0.8166, 0.8949], ["O", 0.6335, 0.0883, 0.6785], ["O", 0.8657, 0.2193, 0.478], ["O", 0.3481, 0.9935, 0.9663], ["Ta", 0.8999, 0.9423, 0.1253], ["O", 0.4219, 0.0889, 0.5595], ["Ta", 0.657, 0.1764, 0.8243], ["Ta", 0.0869, 0.7917, 0.7163], ["O", 0.5646, 0.2976, 0.7842], ["O", 0.7493, 0.6955, 0.7272], ["Ta", 0.592, 0.2556, 0.1172], ["O", 0.6676, 0.6363, 0.4715], ["O", 0.2284, 0.3454, 0.2305], ["Ta", 0.3124, 0.498, 0.3183], ["O", 0.0653, 0.2028, 0.3807], ["Ta", 0.3158, 0.3953, 0.036], ["O", 0.677, 0.2759, 0.982], ["Ta", 0.3221, 0.7248, 0.5508], ["O", 0.2285, 0.596, 0.6219], ["O", 0.5917, 0.5137, 0.6588], ["Ta", 0.9871, 0.1007, 0.4904], ["O", 0.2093, 0.7813, 0.8151], ["O", 0.6365, 0.8403, 0.5861], ["O", 0.4527, 0.6858, 0.6422], ["O", 0.8045, 0.9286, 0.7575], ["O", 0.7503, 0.436, 0.4198], ["O", 0.3692, 0.4374, 0.6898], ["Ta", 0.9245, 0.0478, 0.7928], ["O", 0.2605, 0.0726, 0.7665], ["O", 0.1629, 0.5577, 0.2772], ["O", 0.1583, 0.453, 0.0473], ["Ta", 0.0577, 0.4541, 0.1911], ["Ta", 0.8888, 0.3763, 0.4705], ["Sr", 0.021, 0.3254, 0.9225], ["O", 0.1384, 0.0391, 0.5236], ["O", 0.8385, 0.426, 0.6408], ["O", 0.598, 0.5418, 0.8953], ["O", 0.1282, 0.9418, 0.9665], ["O", 0.3905, 0.781, 0.963]]}, "run_times": ["r²SCAN and HSE06 on the channel's crystal in our DFT code (4 atoms): 11 s on 16 vCPUs (Intel Xeon).", "melt, quench and vibrations of the glass with PET-MAD, 6 runs (97 atoms): 2,061 to 2,220 s each on 4 vCPUs (AMD EPYC).", "r²SCAN relaxation of the glass in our DFT code, 6 runs (97 atoms): 237 to 556 s each on 16 vCPUs (AMD EPYC, Intel Xeon).", "levels of the glass in our DFT code, once with HSE06 and twice with dielectric-dependent PBE0, 6 runs (97 atoms): 220 to 418 s each on 16 vCPUs (AMD EPYC, Intel Xeon).", "melt and quench of the insulator on the channel with PET-MAD, 10 runs (281 atoms): 692 to 2,181 s each on 16 vCPUs (AMD EPYC, Intel Xeon).", "r²SCAN relaxation of the stack in our DFT code, 10 runs (371 atoms): 434 to 708 s each on 16 vCPUs (AMD EPYC, Intel Xeon)."]}